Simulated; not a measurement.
{"formula": "Ba2MnPd3Sb4", "space_group": "P-4m2", "property": "band gap", "method": {"name": "HSE06, without phonons or spin–orbit coupling", "program": "dft", "known_error": "In our tests HSE06 closed several narrow gaps, of up to 0.3 eV, and an optical one of 0.75 eV. A zero can also be false where the real crystal has a lower symmetry."}, "notes": ["The run keeps the crystal's symmetry, so it could miss a gap that needs orbitals or charges to order.", "The remaining notes are on the crystal's structure and ground state.", "r²SCAN+rVV10 can give a metal moments that are too large, or that the real one lacks, and can choose the wrong order."], "caution": "The crystal's structure or ground state is in some doubt; see the notes after the results.", "values": {"band_gap_eV": 0.0}, "structure": {"cell": {"a": 4.713, "c": 11.041}, "sites": [["Ba", "2g", 0, 0.5, 0.2501], ["Mn", "1a", 0, 0, 0], ["Pd", "1b", 0.5, 0.5, 0], ["Pd", "2g", 0, 0.5, 0.6214], ["Sb", "1c", 0.5, 0.5, 0.5], ["Sb", "1d", 0, 0, 0.5], ["Sb", "2g", 0, 0.5, 0.8694]], "relaxed_in": "r²SCAN+rVV10", "starting_structure": "a calculated one from the Alexandria database"}, "ground_state": {"method": "r²SCAN+rVV10", "program": "dft", "energy_above_hull_meV_per_atom": 0, "band_gap_eV": 0.0, "band_gap_with_spin_orbit_eV": 0.0, "magnetic_order": "antiferromagnetic", "kind_of_order_is_decided_in_this_method": false}, "notes_on_the_results": {"notes": ["The remaining notes are on the crystal's structure and ground state.", "The magnetic order is undecided, since the lowest states are too close to rank with confidence."]}, "run_times": {"this_property": ["HSE06 single point with band energies (20 atoms, 36 k-points, bands at 5 k-points, spin-polarised): 89 s on 32 vCPUs (AMD EPYC).", "HSE06 single point (20 atoms, 36 k-points, spin-polarised): 72 s on 16 vCPUs (AMD EPYC).", "Together these used 67 vCPU-minutes."]}}